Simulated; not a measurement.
{"formula": "PrPS4", "space_group": "I4_1/acd", "property": "band gap", "method": {"name": "HSE06, without phonons or spin–orbit coupling", "program": "our DFT code", "known_error": "In our tests on six semiconductors with 4f electrons in the core, HSE06's gap was narrower than the measured one, mostly an edge of absorption, by 0.35 eV on average and by up to 0.6."}, "notes": ["HSE06's band edges were sought on its k-mesh, at points where the ground state's bands lie at or near their edges, and where its own levels pointed to a narrower gap. So a place that symmetry doesn't fix is usually taken from those bands, and is only rough.", "Real 4f levels can lie within the gap, and absorb light below it.", "Coordinates of k are in the reciprocal axes of the conventional cell.", "The remaining notes are on the crystal's structure and ground state.", "Pr is calculated as trivalent, with its 4f electrons held in the core, so their moment and levels are left out. Its PAW file is pslibrary's, regenerated with an added f projector that was set by agreement with VASP."], "caution": "The crystal's structure or ground state is in some doubt; see the notes after the results.", "structure": {"origin_choice": 2, "cell": {"a": 11.015, "c": 19.542}, "sites": [["Pr", "8a", 0, 0.25, 0.375], ["Pr", "8b", 0, 0.25, 0.125], ["P", "16e", 0.0374, 0, 0.25], ["S", "32g", 0.0671, 0.0017, 0.8362], ["S", "32g", 0.0936, 0.1131, 0.0017]], "relaxed_in": "r²SCAN", "starting_structure": "a measured one from the Crystallography Open Database"}, "values": {"band_gap_eV": 3.33, "gap_type": "indirect, but nearly direct", "valence_top_at": "zone-boundary point k = (0, 0, 1)", "conduction_bottom_at": "near k = (0.2, 0, 1)", "least_direct_gap_eV": 3.35, "least_direct_gap_at": "near k = (0.2, 0, 1)"}, "ground_state": {"method": "r²SCAN", "program": "our DFT code", "energy_above_hull_meV_per_atom": 0, "band_gap_eV": 2.69, "magnetic_order_without_4f_moments": "none"}, "notes_on_the_results": {"notes": ["At their nearest, the two edges' k-points lie 0.11 Å⁻¹ apart.", "The remaining notes are on the crystal's structure and ground state.", "Learned potentials relaxed some other structures of this formula and put them higher, and DFT didn't calculate them, so one may still be lower."]}, "run_times": {"this_property": ["Our DFT code, HSE06 single point with band energies (48 atoms, 9 k-points, bands at 6 k-points): 11 min on 32 vCPUs (AMD EPYC)."]}}